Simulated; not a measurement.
{"formula": "Rh2S3", "space_group": "Pbcn", "property": "lattice thermal conductivity", "of": {"temperature_K": 300}, "method": {"name": "the phonons' Boltzmann equation with three-phonon, four-phonon and isotope scattering, and wave-like tunnelling between branches, on forces from r²SCAN", "program": "The DFT code, phono3py 4.13 and FourPhonon 1.3, with our own scripts for the force constants", "known_error": "In our test of r²SCAN near 300 K on 44 crystals that are bonded in three dimensions, it lay typically 13% above single crystals' measured values and 50% above polycrystals', and one in ten was off by a factor of 2."}, "notes": ["The conductivity is a mean over directions, for the perfect lattice as it is at 0 K, whether or not that survives to this temperature.", "The force constants were fitted to the forces in 70 randomly displaced supercells, with Born charges found by perturbation theory with r²SCAN.", "The strongest bonds set the cubic forces' share, which says little of a loosely held atom.", "The carriers' medians are weighted by the heat that each mode carries, and that of the free path needn't be the product of the other two. These medians follow whichever modes still carry the heat, so more scattering can raise them.", "Branches are counted from the lowest at each wavevector.", "The phonons' mesh has 315 wavevectors, and a listed mode's share of the heat is that of all its equivalent wavevectors together. The modes nearest Γ also stand for the longer waves that the mesh misses, so their shares, and those of the lowest frequencies, depend on the mesh.", "Tunnelling between branches is in the conductivity, and is left out of the shares of the heat and of the medians.", "The grains' walls are taken to scatter every phonon. The values by axis within one grain include tunnelling.", "An element's sites are numbered in the order in which the structure lists them.", "Wavevectors q are in the reciprocal axes of the conventional cell."], "caution": "The crystal's structure or ground state is in some doubt; see the notes after the results.", "values": {"conductivity_W_per_m_K": 21, "conductivity_by_axis_W_per_m_K": {"a": 18, "b": 24, "c": 22}, "isotopically_pure_conductivity_W_per_m_K": 22, "conductivity_in_100_nm_grains_W_per_m_K": 10, "conductivity_by_axis_within_one_100_nm_grain_W_per_m_K": {"a": 8.3, "b": 11, "c": 11}, "frequency_below_which_heat_is_carried_in_100_nm_grains_cm-1": {"50%": 104, "90%": 170}, "percent_of_heat_by_the_lowest_three_branches_in_100_nm_grains": 61, "lattice_thermal_diffusivity_mm2_per_s": 9.5, "isochoric_heat_capacity_MJ_per_m3_K": 2.25, "heat_carriers": {"median_free_path_nm": 110, "median_speed_km_per_s": 3.5, "median_lifetime_ps": 27, "percent_of_heat_capacity_that_carries_half_the_heat": 1.4}, "frequency_below_which_heat_is_carried_cm-1": {"50%": 83, "90%": 136}, "percent_of_heat_by_frequency_cm-1": {"0 to 40": 11, "40 to 60": 16, "60 to 80": 21, "80 to 100": 15, "100 to 120": 19, "120 to 140": 9, "140 to 160": 3, "160 to 180": 2, "over 180": 4}, "percent_of_heat_by_branch": {"1": 27, "2": 21, "3": 27, "4": 6, "5": 7, "6": 2, "7 to 60": 10}, "modes_that_carry_the_most_heat": [{"branch": 3, "at": "q = (0, 1/9, 0)", "equivalent_wavevectors": 2, "frequency_cm-1": 41, "speed_km_per_s": 6.5, "lifetime_ps": 100, "percent_of_heat": 2.5}, {"branch": 3, "at": "q = (1/5, 1/9, 0)", "equivalent_wavevectors": 4, "frequency_cm-1": 63, "speed_km_per_s": 6.0, "lifetime_ps": 53, "percent_of_heat": 2.4}, {"branch": 3, "at": "q = (1/5, 1/9, 1/7)", "equivalent_wavevectors": 8, "frequency_cm-1": 80, "speed_km_per_s": 5.8, "lifetime_ps": 31, "percent_of_heat": 2.3}, {"branch": 3, "at": "q = (0, 0, 1/7)", "equivalent_wavevectors": 2, "frequency_cm-1": 50, "speed_km_per_s": 6.3, "lifetime_ps": 70, "percent_of_heat": 2.2}, {"branch": 1, "at": "q = (1/5, 1/9, 1/7)", "equivalent_wavevectors": 8, "frequency_cm-1": 43, "speed_km_per_s": 3.5, "lifetime_ps": 74, "percent_of_heat": 2.1}, {"branch": 3, "at": "q = (1/5, 0, 1/7)", "equivalent_wavevectors": 4, "frequency_cm-1": 67, "speed_km_per_s": 5.7, "lifetime_ps": 47, "percent_of_heat": 1.9}, {"branch": 1, "at": "q = (0, 1/9, 0)", "equivalent_wavevectors": 2, "frequency_cm-1": 22, "speed_km_per_s": 3.5, "lifetime_ps": 270, "percent_of_heat": 1.9}, {"branch": 2, "at": "q = (1/5, 0, 0)", "equivalent_wavevectors": 2, "frequency_cm-1": 28, "speed_km_per_s": 3.5, "lifetime_ps": 180, "percent_of_heat": 1.8}], "heat_capacity_weighted_anharmonic_linewidth_percent_of_frequency": 0.41, "cubic_forces_at_classical_thermal_displacements_percent_of_harmonic": 11, "four_phonon_percent_of_heat_carrying_phonons_scattering": 2, "tunnelling_percent_of_conductivity": 1}, "structure": {"cell": {"a": 8.514, "b": 6.005, "c": 6.163}, "sites": [["Rh", "8d", 0.1064, 0.2487, 0.0327], ["S", "4c", 0, 0.548, 0.25], ["S", "8d", 0.1515, 0.1092, 0.3935]], "relaxed_in": "r²SCAN", "starting_structure": "a measured one from the Crystallography Open Database"}, "ground_state": {"method": "r²SCAN", "program": "dft", "energy_above_hull_meV_per_atom": 0, "magnetic_order": "none"}, "notes_on_the_results": {"notes": ["The conductivity would be 2% higher without four-phonon scattering, and unchanged in the relaxation-time approximation.", "Our own correction for the longest sound waves, which phono3py's mesh samples poorly, gives 12% of the conductivity.", "By the fitted force constants, the lowest optical mode at Γ is 100 cm⁻¹, moving the atoms mostly along c, with 73% of its kinetic energy on Rh and 27% on S (13% on S1 and 13% on S2); and the lowest mode of the waves that double the cell, at q = (1/2, 0, 0), is 62 cm⁻¹, moving the atoms mostly along c, with 69% of its kinetic energy on Rh and 31% on S (20% on S2 and 11% on S1). A mode can be low because its atoms are heavy, so these shares needn't show which atom is held most loosely.", "A separate calculation of its harmonic spectrum, by frozen waves, found no imaginary mode at its own wavevectors.", "The remaining notes are on the crystal's structure and ground state.", "In r²SCAN, a gap as narrow as this crystal's is often half the real one, or less."]}, "run_times": {"this_property": ["Drawing of randomly displaced supercells: 2 s on 4 vCPUs (AMD EPYC).", "r²SCAN single point, 74 runs: from 17 s (60 atoms, 18 k-points) to 3.2 min (100 atoms, 48 k-points) on 16 vCPUs (AMD EPYC), summing to 63 min.", "r²SCAN DFPT permittivity and Born charges with their ground state (20 atoms, 108 k-points, further k-points of its own for the field's response): 2.1 min on 16 vCPUs (AMD EPYC).", "phono3py and FourPhonon, phonon Boltzmann transport with three-phonon scattering and randomly sampled four-phonon processes, after a fit of force constants to given forces (20 atoms, 315 three-phonon q-points): 11 min on 16 vCPUs (AMD EPYC).", "Together these used 20 vCPU-hours."]}}